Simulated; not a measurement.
{"formula": "Pb(OH)Cl", "space_group": "C2/m", "property": "spin–orbit splittings at the band edges", "method": {"name": "r²SCAN with spin–orbit coupling", "program": "dft", "known_error": "In our tests on 11 semiconductors with no atom heavier than tellurium, r²SCAN's split-off energies were typically 5% under the measured ones (in Carrier and Wei, arXiv:cond-mat/0403409), while its gaps are usually too narrow, and its spin splittings have had only one test against measurement (Sakano et al., arXiv:1205.3005)."}, "notes": ["The bands, and so the gap, were made self-consistent with spin–orbit coupling, with no atom moved.", "The crystal has an inversion, which with time reversal keeps every level twofold, so no band's spins are split.", "Coordinates of k are in the reciprocal axes of the conventional cell.", "The remaining notes are on the crystal's structure and ground state.", "The gap in r²SCAN+rVV10 is typically 20 to 30% too narrow, by our tests.", "With spin–orbit coupling a gap in r²SCAN+rVV10 is usually too narrow, so it needn't be nearer the real one than the gap without."], "structure": {"cell": {"a": 10.811, "b": 3.996, "c": 7.202, "beta": 117.46}, "sites": [["Pb", "4i", 0.1716, 0, 0.2379], ["O", "4i", 0.2002, 0, 0.5875], ["H", "4i", 0.1177, 0, 0.6078], ["Cl", "4i", 0.4334, 0, 0.1928]], "relaxed_in": "r²SCAN+rVV10", "starting_structure": "a measured one from the Crystallography Open Database"}, "values": {"r²SCAN_gap_without_the_coupling_eV": 3.3, "r²SCAN_gap_with_the_coupling_eV": 2.99, "valence_top_at": "near k = (1, 0, −0.35)", "conduction_bottom_at": "near k = (1.02, 0, −0.33)", "valence_spin_splitting_meV": 0, "valence_spin_splitting_coefficient_α_eV_Å": 0, "conduction_spin_splitting_meV": 0, "conduction_spin_splitting_coefficient_α_eV_Å": 0}, "ground_state": {"method": "r²SCAN+rVV10", "program": "dft", "energy_above_hull_meV_per_atom": 0, "magnetic_order": "none"}, "notes_on_the_results": {"notes": ["Without the coupling, neither edge is a threefold level that lies clear of the other bands, so no split-off energy is given."]}, "run_times": {"this_property": ["r²SCAN single point, 2 runs (8 atoms): 6 s (72 k-points) and 9 s (288 k-points) on 4 vCPUs (AMD EPYC).", "r²SCAN single point with band energies, 3 runs (8 atoms, 72 k-points): from 7 s (bands at 29 k-points) to 11 s (bands at 150 k-points) on 4 vCPUs (AMD EPYC), summing to 25 s.", "r²SCAN+SOC single point with band energies (8 atoms, 72 k-points, with a search for the band edges over many further k-points): 10 s on 16 vCPUs (AMD EPYC).", "Together these used 5.3 vCPU-minutes."]}}